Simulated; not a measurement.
{"formula": "La5Pd2Al3", "space_group": "Cmcm", "property": "electric field gradients and quadrupole couplings", "method": {"name": "r²SCAN", "program": "our DFT code", "known_error": "In our tests on 74 crystals, 83 quadrupole couplings of various elements lay typically 10% from the measured ones, and within 25% four times in five, though small ones can be far off."}, "notes": ["The gradients are for atoms at rest. Vzz is the tensor's principal value of largest size. A coupling is the size of eQVzz/h, for the isotope's tabulated quadrupole moment Q (Stone, IAEA, INDC(NDS)-0833, 2021). A site's number counts its element's sites in the structure's order.", "The gradient at Pd is what is left of large parts that cancel. In our repeats of gradients over 0.3 × 10²¹ V/m² that passed our other checks, our DFT code's and VASP's sizes differed by over a quarter at 3 of 36 sites of Pd and 12 of 55 of Pt.", "At La1, La2, La3 and Pd, a coarser mesh of k-points may change the gradient by up to a quarter, or by 0.04 × 10²¹ V/m² where it is small."], "caution": "Some of these results are doubtful; see the notes after them.", "structure": {"cell": {"a": 14.471, "b": 7.115, "c": 10.576}, "sites": [["La", "4c", 0, 0.1157, 0.25], ["La", "8e", 0.369, 0, 0], ["La", "8g", 0.2152, 0.7552, 0.25], ["Pd", "8f", 0, 0.1792, 0.5639], ["Al", "4c", 0, 0.5985, 0.25], ["Al", "8e", 0.1498, 0, 0]], "relaxed_in": "r²SCAN", "starting_structure": "a calculated one from the Open Quantum Materials Database"}, "values": {"sites": {"La1": {"Vzz_1e21_V_per_m2": -7.83, "asymmetry": 0.83, "isotope": "139La", "quadrupole_coupling_size_MHz": 39.0, "highest_NQR_line_MHz": 7.74}, "La2": {"Vzz_1e21_V_per_m2": 11.2, "asymmetry": 0.38, "isotope": "139La", "quadrupole_coupling_size_MHz": 55.8, "highest_NQR_line_MHz": 11.8}, "La3": {"Vzz_1e21_V_per_m2": -13.2, "asymmetry": 0.81, "isotope": "139La", "quadrupole_coupling_size_MHz": 65.9, "highest_NQR_line_MHz": 13.1}, "Pd": {"Vzz_1e21_V_per_m2": 19.6, "asymmetry": 0.09, "isotope": "105Pd", "quadrupole_coupling_size_MHz": 314, "highest_NQR_line_MHz": 93.9}, "Al1": {"Vzz_1e21_V_per_m2": -1.81, "asymmetry": 0.48, "Vzz_axis": "along c", "isotope": "27Al", "quadrupole_coupling_size_MHz": 6.41, "highest_NQR_line_MHz": 1.84}, "Al2": {"Vzz_1e21_V_per_m2": 1.28, "asymmetry": 0.91, "Vzz_axis": "at 83° to its shortest bond (to Pd)", "isotope": "27Al", "quadrupole_coupling_size_MHz": 4.54, "highest_NQR_line_MHz": 1.22}}}, "ground_state": {"method": "r²SCAN", "program": "our DFT code", "energy_above_hull_meV_per_atom": 29, "magnetic_order": "none"}, "notes_on_the_results": {"notes": ["By Löwdin's projections, Al1's p orbital along the axis of Vzz holds 0.80 electrons, and the two across it 0.76 each on average; Al2's p orbital along the axis of Vzz holds 0.80 electrons, and the two across it 0.79 each on average. These counts move charge from anions to cations, so they compare only between sites with like neighbours, and to about 0.03 electron. In our tests an imbalance of under 0.2 electron followed the gradient poorly.", "Where the asymmetry is near 1, Vzz's sign and axis say little."]}, "run_times": {"this_property": ["Our DFT code, r²SCAN single point with electric field gradients, 2 runs (20 atoms): 19 s (192 k-points) and 45 s (400 k-points) on 16 vCPUs.", "Our DFT code, r²SCAN single point (20 atoms, 192 k-points): 66 s on 16 vCPUs (Intel Xeon).", "Together these used 35 vCPU-minutes."]}}